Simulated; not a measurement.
{"formula": "Cu2CdSnTeSe3", "space_group": "Cm", "property": "electronic permittivity and Born charges", "method": {"name": "HSE06 perturbation theory, with the ions held, on the structure from r²SCAN+rVV10", "program": "dft", "known_error": "In our tests of HSE06 on 19 crystals without moments, the electronic permittivity was typically 2% from the measured one, and at worst 35% too low."}, "notes": ["HSE06, or a U, can also open a gap in a crystal that is really a metal, and an insulator's response then doesn't apply to it.", "The structure's stability wasn't tested in HSE06.", "The remaining notes are on the crystal's structure and ground state.", "The ground state's two gaps alone don't show whether spin–orbit coupling has inverted the bands.", "r²SCAN+rVV10 puts Cu's and Ag's filled d levels too high, so such a compound's gap is typically 0.6 to 1.1 eV too narrow, and can close."], "caution": "Some of these results are doubtful; see the notes after them.", "structure": {"cell": {"a": 8.385, "b": 8.365, "c": 7.141, "beta": 125.45}, "sites": [["Cu", "4b", 0, 0.237, 0], ["Cd", "2a", 0.4948, 0, 0.4763], ["Sn", "2a", 0.98, 0, 0.4839], ["Te", "2a", 0.383, 0, 0.777], ["Se", "2a", 0.8825, 0, 0.7668], ["Se", "4b", 0.352, 0.257, 0.2074]], "relaxed_in": "r²SCAN+rVV10", "starting_structure": "a calculated one from the Open Quantum Materials Database"}, "values": {"electronic_permittivity": null, "refractive_index": null, "principal_refractive_indices": null, "birefringence": null, "reflectance_below_the_gap": null, "electronic_polarisability_Å3_per_formula_unit": null, "electronic_permittivity_tensor": null, "born_charges_e": null}, "ground_state": {"method": "r²SCAN+rVV10", "program": "dft", "energy_above_hull_meV_per_atom": 21, "magnetic_order": "none"}, "notes_on_the_results": {"notes": ["The numbers that follow are only as calculated, and are too unsure to count as results. The response to a field didn't converge with the k-points of our usual mesh, and no finer one was run.", "Electronic permittivity ε∞, with the ions held: 8.22 along b, and from 8.36 to 9.17 in the plane of a and c, with a mean of 8.58. Well below the gap and above the vibrations, the mean gives a refractive index of 2.930, and the birefringence is 0.163.", "Born charges in e, as means over directions: Cu +1.00, Cd +2.39 (principal values +2.10, +2.48 and +2.59), Sn +2.83, Te −1.44 (principal values −2.08, −1.30 and −0.93), Se1 −1.94 (principal values −2.53, −1.97 and −1.33), Se2 −1.92 (principal values −2.59, −1.78 and −1.39).", "The crystal has no gap in r²SCAN+rVV10, and a separate run found one of 0.60 eV in HSE06. Band gap in HSE06, with spin–orbit coupling: 0.50 eV, against 0.60 eV without it.", "Where the gap without exact exchange is narrow or closed, as it is here, HSE06's electronic permittivity can be far off."]}, "run_times": {"this_property": ["HSE06 single point (8 atoms, 36 k-points): 28 s on 16 vCPUs (AMD EPYC).", "HSE06 DFPT permittivity and Born charges with their ground state (8 atoms, 36 k-points): 28 min on 16 vCPUs (AMD EPYC).", "Together these used 7.5 vCPU-hours."]}}